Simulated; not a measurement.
{"formula": "La2SiO5", "space_group": "P2_1/c", "property": "a calculation that gave no result", "of": {"calculation": "a search for hops corrected in HSE06", "settings": {"ion": "La", "by": "vacancy", "directions": 1}}, "method": {"name": "a search for hops corrected in HSE06, for the crystal as relaxed in r²SCAN", "program": "dft"}, "notes": ["The remaining notes are on the crystal's structure and ground state.", "The gap in r²SCAN is typically 20 to 30% too narrow, by our tests."], "caution": "The crystal's structure or ground state is in some doubt; see the notes after the results.", "structure": {"cell": {"a": 9.307, "b": 7.591, "c": 7.023, "beta": 108.86}, "sites": [["La", "4e", 0.0106, 0.125, 0.233], ["La", "4e", 0.3895, 0.1566, 0.0947], ["Si", "4e", 0.299, 0.5755, 0.0421], ["O", "4e", 0.112, 0.1269, 0.9531], ["O", "4e", 0.1207, 0.6313, 0.9944], ["O", "4e", 0.2916, 0.0725, 0.3674], ["O", "4e", 0.3656, 0.0372, 0.7515], ["O", "4e", 0.4087, 0.7412, 0.0529]], "relaxed_in": "r²SCAN", "starting_structure": "a calculated one from the Materials Project"}, "ground_state": {"method": "r²SCAN", "program": "dft", "energy_above_hull_meV_per_atom": 0, "magnetic_order": "none"}, "notes_on_the_results": {"notes": ["No barrier is given for La by vacancies, since DFT moves the saddle's atoms so far from the learned potential's places that it may be another one. The search ran in the learned potential PET-MAD, in a supercell of 64 atoms that repeats every 9.7 Å, with the crystal's lattice held. The vacancy is made by removing La³⁺, against a uniform background charge. A real vacancy may take a lower charge than that. The lattice is r²SCAN's, and HSE06's own could give another barrier. r²SCAN by the DFT code ran first, and put the saddle that seems to limit the path at 2.22 eV, with no correction for the cell's size. That isn't HSE06's value. As the potential relaxes it in this supercell, without DFT, the vacancy is lowest at La1. It is 0.28 eV higher at La2. In HSE06, La1 is the lowest, and La2 is 0.28 eV higher. Energies are counted from the vacancy's lowest form, and the potential's values, in the same supercell, are in brackets. Those come from structures that the potential relaxed and DFT didn't. The vacancy's hops calculated in HSE06 are one from La1 to La2, of 4.27 Å, with its saddle at 1.81 eV (1.70); one from La2 to La2, of 3.66 Å, at 1.97 eV (1.98); one from La2 to La2, of 3.79 Å in the bc plane, at 2.25 eV (1.98); one from La1 to La1, of 3.73 Å, at 2.29 eV (2.04); one from La1 to La2, of 3.96 Å, at 2.61 eV (2.58); one from La1 to La1, of 3.81 Å, at 2.70 eV (2.55). The potential's own energies, on structures that it relaxed and DFT didn't, give 1.98 eV in this supercell. Taken as they stand, DFT's give a path in the bc plane at 2.25 eV. That figure fails a check, so it may be far off, and doesn't count as a value. In the supercell the potential has 1.98 eV for the saddle that limits its own easiest path, and on the same structures, with no atom moved, a second potential, PET-OMat, has 2.03 eV.", "The remaining notes are on the crystal's structure and ground state.", "Learned potentials relaxed some other structures of this formula and put them higher, and DFT didn't calculate them, so one may still be lower."]}, "run_times": {"this_calculation": ["HSE06 single point, 21 runs: from 15 s (32 atoms, 6 k-points) to 39 s (63 atoms, 1 k-point, charged cell) on 16 vCPUs, summing to 11 min.", "r²SCAN single point, 31 runs: from 6 s (32 atoms, 6 k-points) to 23 s (63 atoms, 1 k-point, charged cell) on 4 vCPUs (AMD EPYC), summing to 9.6 min.", "The learned potential PET-MAD, relaxations and nudged elastic bands for a vacancy's hops (63 atoms, at least 6 paths, minima and saddles relaxed again with 319 atoms): 8.1 min on 16 vCPUs (AMD EPYC).", "The learned potential PET-MAD, finite-difference Hessian to precondition DFT's steps, 8 runs (63 atoms): 35 to 42 s each on 4 vCPUs (AMD EPYC), summing to 5.2 min.", "Together these used 6.0 vCPU-hours."]}}